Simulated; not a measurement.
{"formula": "Y2MgGeC", "space_group": "P4/mmm", "property": "relaxed structure and formation energy", "method": {"name": "r²SCAN", "program": "dft", "known_error": "On alloys and other crystals with few anions or none in our tests, it missed measured formation enthalpies by 0.05 eV per atom and volumes by 1.5% on average. Its competing phases and elements may have used any of our builds. Put on one zero, their energies agreed within 0.13 meV per atom in nine of ten, but about one magnetic run in fifty ended in another state."}, "notes": ["A learned potential took the relaxation's first steps, and DFT finished it. No distortion of lower symmetry was looked for, except any that an order of spins or orbitals brings, so the crystal may be unstable against one.", "The hull is built from a list of measured and predicted phases of these elements, in the same method. Most of those were relaxed by a learned potential and then loosely by DFT, which in a few left the potential's cell as it was.", "In our tests the cohesive energies of 22 transition metals missed by 0.4 eV per atom on average, and a compound carries its elements' errors in proportion.", "The states at the Fermi level are averaged over about 0.1 eV.", "Our list of phases has no other structure of this formula, so none was compared."], "structure": {"cell": {"a": 4.864, "c": 4.275}, "sites": [["Y", "2e", 0, 0.5, 0.5], ["Mg", "1a", 0, 0, 0], ["Ge", "1c", 0.5, 0.5, 0], ["C", "1b", 0, 0, 0.5]], "relaxed_in": "r²SCAN", "before_relaxation": {"source": "a calculated one from the Alexandria database", "space_group": "P4/mmm", "cell": {"a": 4.88, "c": 4.297}, "sites": [["Y", "2e", 0, 0.5, 0.5], ["Mg", "1a", 0, 0, 0], ["Ge", "1c", 0.5, 0.5, 0], ["C", "1b", 0, 0, 0.5]]}}, "values": {"formation_energy_eV_per_atom": -0.586, "energy_above_hull_meV_per_atom": 55, "cohesive_energy_eV_per_atom": 4.88, "band_gap_eV": 0.0, "states_at_fermi_level_per_eV_per_atom": 0.08, "unenhanced_sommerfeld_coefficient_mJ_per_K2_per_mol_of_atoms": 0.2, "density_g_per_cm3": 4.71, "volume_Å3_per_atom": 20.23, "magnetic_order": "none", "dimensions_of_bonding": 3, "is_polar": false, "nearest_neighbours_Å": {"Mg–C": 2.14, "Y–C": 2.43, "Y–Ge": 3.24}, "neighbours": {"Y": "2 C at 2.43 Å (180° apart), 4 Mg at 3.24 Å, 4 Ge at 3.24 Å and 4 Y at 3.44 Å", "Mg": "2 C at 2.14 Å (180° apart), 8 Y at 3.24 Å and 4 Ge at 3.44 Å", "Ge": "8 Y at 3.24 Å and 4 Mg at 3.44 Å [cuboctahedron]", "C": "2 Mg at 2.14 Å (180° apart) and 4 Y at 2.43 Å [CMg₂Y₄ octahedron]"}, "lowest_mixture_of_other_formulas": [{"formula": "YMgGe", "space_group": "I4/mmm", "share_of_atoms": 0.415, "formation_energy_eV_per_atom": -0.754, "structure_is_by_analogy": true}, {"formula": "Y3C4", "space_group": "P4/mnc", "share_of_atoms": 0.333, "formation_energy_eV_per_atom": -0.475, "structure_is_from": "the Materials Project"}, {"formula": "Y15Ge9C", "space_group": "P6_3mc", "share_of_atoms": 0.171, "formation_energy_eV_per_atom": -0.936, "structure_is_by_analogy": true}, {"formula": "Y6Mg23C", "space_group": "Fm-3m", "share_of_atoms": 0.08, "formation_energy_eV_per_atom": -0.118, "structure_is_by_analogy": true}], "energy_above_that_mixture_meV_per_atom": 55}, "notes_on_the_results": {"notes": ["The formation energy is relative to hcp Y (ferromagnetic in r²SCAN, unlike the real metal; the moments lower that metal by about 40 meV per Y atom), hcp Mg, diamond Ge and graphite.", "No lower state came from starting with parallel spins.", "Its electrons could fill whole bands, but these overlap the next by at least 0.70 eV."]}, "run_times": {"relaxation_and_ground_state": ["The learned potential PET-MAD, first guess at the structure, which DFT may not use (5 atoms): 10 s on 4 vCPUs (Intel Xeon).", "r²SCAN single point, 5 runs (5 atoms): from 8 s (300 k-points, light settings) to 12 s (784 k-points) on 4 vCPUs (Intel Xeon), summing to 50 s.", "r²SCAN relaxation (5 atoms, 360 k-points, 4 steps): 12 s on 4 vCPUs (Intel Xeon).", "r²SCAN single point with band energies (5 atoms, 432 k-points, bands at 210 k-points): 14 s on 4 vCPUs (Intel Xeon).", "Together these used 5.7 vCPU-minutes."]}}